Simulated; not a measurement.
{"formula": "Mn3PdN", "space_group": "Pm-3m", "property": "relaxed structure and formation energy", "method": {"name": "r²SCAN", "program": "dft", "known_error": "On magnetic metals in our tests, it missed measured formation enthalpies by 0.08 eV per atom and volumes by 2% on average."}, "notes": ["A learned potential took the relaxation's first steps, and DFT finished it. No distortion of lower symmetry was looked for, except any that an order of spins or orbitals brings, so the crystal may be unstable against one.", "The hull is built from a list of measured and predicted phases of these elements, in the same method. Most of those were relaxed by a learned potential and then loosely by DFT, which in a few left the potential's cell as it was.", "In our tests the cohesive energies of 22 transition metals missed by 0.4 eV per atom on average, and a compound carries its elements' errors in proportion.", "The states at the Fermi level are averaged over about 0.1 eV.", "Our list of phases has no other structure of this formula, so none was compared.", "r²SCAN can give a metal moments that are too large, or that the real one lacks, and can choose the wrong order.", "r²SCAN's large moments on Mn made several metals' volumes over 5% too large in our tests."], "structure": {"cell": {"a": 3.979}, "sites": [["Mn", "3c", 0, 0.5, 0.5], ["Pd", "1a", 0, 0, 0], ["N", "1b", 0.5, 0.5, 0.5]], "relaxed_in": "r²SCAN", "before_relaxation": {"source": "a measured one from the Crystallography Open Database", "space_group": "Pm-3m", "cell": {"a": 3.979}, "sites": [["Mn", "3c", 0, 0.5, 0.5], ["Pd", "1a", 0, 0, 0], ["N", "1b", 0.5, 0.5, 0.5]]}}, "values": {"formation_energy_eV_per_atom": -0.545, "energy_above_hull_meV_per_atom": 0, "cohesive_energy_eV_per_atom": 4.26, "band_gap_eV": 0.0, "states_at_fermi_level_per_eV_per_atom": 0.39, "unenhanced_sommerfeld_coefficient_mJ_per_K2_per_mol_of_atoms": 0.93, "density_g_per_cm3": 7.52, "volume_Å3_per_atom": 12.6, "magnetic_order": "antiferromagnetic", "kind_of_order_is_decided_in_this_method": true, "net_moment_μB_per_formula_unit": 0.0, "dimensions_of_bonding": 3, "is_polar": false, "nearest_neighbours_Å": {"Mn–N": 1.99, "Mn–Pd": 2.81}, "neighbours": {"Mn": "2 N at 1.99 Å (180° apart), 8 Mn at 2.81 Å and 4 Pd at 2.81 Å", "Pd": "12 Mn at 2.81 Å [cuboctahedron]", "N": "6 Mn at 1.99 Å [NMn₆ octahedron]"}, "shortest_distances_of_other_pairs_Å": {"Pd–Pd": 3.98}, "lowest_mixture_of_other_formulas": [{"formula": "Mn3N2", "space_group": "I4/mmm", "share_of_atoms": 0.4, "formation_energy_eV_per_atom": -0.585, "structure_is_from": "the Materials Project"}, {"formula": "MnPd", "space_group": "P4/mmm", "share_of_atoms": 0.4, "formation_energy_eV_per_atom": -0.544, "structure_is_from": "the Materials Project"}, {"formula": "Mn4N", "space_group": "Pm-3m", "share_of_atoms": 0.2, "formation_energy_eV_per_atom": -0.31, "structure_is_from": "the Materials Project"}], "energy_above_that_mixture_meV_per_atom": -31}, "measured": ["Measured at an unlisted temperature: a = 3.979 Å (Comptes Rendus Hebdomadaires des Seances de l'Academie des Sciences, Serie C, Sciences Chimiques 274, 2168, 1972; COD 1009045). The relaxed volume is the same.", "The measured magnetic order is antiferromagnetic (Tan et al., Journal of Solid State Chemistry, 2021).", "The measured Néel temperature is 285 K (Tan et al., Journal of Solid State Chemistry, 2021).", "A real order can be non-collinear, or repeat over a longer distance than any of the few arrangements that are calculated.", "Measured: volume 12.60 Å³/atom (diffraction)."], "notes_on_the_results": {"notes": ["The formation energy is relative to antiferromagnetic δ-Mn (lower in r²SCAN than its usual form), fcc Pd (ferromagnetic in r²SCAN, unlike the real metal; the moments lower it by about 10 meV per atom) and N₂ molecules.", "The relaxed crystal is itself among the listed phases, one from the Materials Project, and the Materials Project or the COD lists a sample in its space group.", "In its magnetic order, a distortion strains the crystal by up to 1.2% and shifts atoms by up to 0.05 Å, which is averaged out in the structure that is given. Before that averaging, 2/3 of Mn has 2 N at 2.00 Å and 1/3 has 2 N at 1.97 Å."]}, "run_times": {"relaxation_and_ground_state": ["r²SCAN single point, 11 runs (spin-polarised): from 3 s (5 atoms, 128 k-points) to 1.7 min (10 atoms, 432 k-points, light settings) on 4 vCPUs, summing to 4.0 min.", "r²SCAN relaxation, 2 runs (5 atoms, 686 k-points, spin-polarised): 44 s (5 steps) and 72 s (7 steps) on 4 vCPUs.", "r²SCAN relaxation, 3 runs (10 atoms, spin-polarised): from 59 s (7×7×7 k-mesh, 5 steps) to 70 s (294 k-points, 6 steps) on 16 vCPUs (AMD EPYC), summing to 3.2 min.", "r²SCAN single point with band energies (10 atoms, 720 k-points, bands at 160 k-points, spin-polarised): 62 s on 16 vCPUs (AMD EPYC).", "Together these used 92 vCPU-minutes."]}}